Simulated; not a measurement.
{"formula": "LiCr3O8", "space_group": "C2/m", "property": "effective masses", "method": {"name": "r²SCAN+U without spin–orbit coupling or phonons, as the bare bands' conductivity masses, averaged over each edge's carriers at 300 K", "program": "The DFT code and BoltzTraP2 26.3.1"}, "notes": ["A carrier's mass is the harmonic mean over directions.", "The distance to the next band is the least at one k-point, among the states within 0.1 eV of the edge.", "The masses are averaged over magnetic domains.", "The moments are held in their order, which a real crystal may have lost at 300 K. Another order, even of nearly the same energy, can halve or double a heavy mass.", "Values are capped at 50 mₑ. A heavier mass is only rough, and the interpolation's noise can make it far too light.", "These masses can depend strongly on the U, and with the same U two codes differed by a quarter in one of our tests. Real carriers in such a crystal may hop as small polarons, which are left out.", "The remaining notes are on the crystal's structure and ground state.", "In our tests on oxides, the gap in r²SCAN with a U missed measured ones by 0.5 eV on average, and was about as often too wide as too narrow.", "r²SCAN+U can choose the wrong magnetic order, or give one to a crystal that really has none."], "caution": "Some of these results are doubtful; see the notes after them.", "values": {"electron_mass_mₑ": 4.5, "electron_masses_by_direction_mₑ": {"along b": 2.9, "at 16° from [101]": 4.3, "along [10−1]": 11}, "electron_density_of_states_mass_mₑ": 7.0, "effective_density_of_conduction_states_at_300_K_per_cm3": 4.7e+20, "distance_to_the_next_conduction_band_of_its_spin_eV": 0.02, "hole_mass_mₑ": 13, "hole_masses_by_direction_mₑ": {"along b": 6.1, "at 6° from [101]": 22, "at 23° from [10−1]": "over 50"}, "hole_density_of_states_mass_mₑ": 15, "effective_density_of_valence_states_at_300_K_per_cm3": 1.5e+21, "distance_to_the_next_valence_band_of_its_spin_eV": 0.06}, "structure": {"cell": {"a": 8.289, "b": 5.452, "c": 6.216, "beta": 91.16}, "sites": [["Li", "2a", 0, 0, 0], ["Cr", "2c", 0, 0, 0.5], ["Cr", "4i", 0.3567, 0, 0.2573], ["O", "4i", 0.2319, 0, 0.4574], ["O", "4i", 0.2575, 0, 0.0375], ["O", "8j", 0.0274, 0.2461, 0.7302]], "relaxed_in": "r²SCAN+U (U = 1 eV on Cr)", "starting_structure": "a calculated one from the Alexandria database"}, "ground_state": {"method": "r²SCAN+U", "program": "dft", "energy_above_hull_meV_per_atom": 0, "magnetic_order": "antiferromagnetic"}, "notes_on_the_results": {"notes": ["Holes: 6.08 mₑ along b, 21.5 at 6° from [101] and 61 at 23° from [10−1], with a harmonic mean of 13.2. Their density-of-states mass, with all bands and valleys, is 15.1 mₑ. At the edge's own wavevector, the next band of its spin lies 0.27 eV lower. Among the states within 0.1 eV of the edge, that vertical distance falls to about 0.06 eV.", "The magnetic cell is twice as large as the crystal's primitive cell. That folds the bands, so the next band can be the same one, brought from another wavevector."], "on_the_method": {"known_error": "We have no test on magnets or on bands as narrow as its electrons' and holes', whose masses depend strongly on the functional and the U, and whose real carriers often hop as small polarons."}}, "run_times": {"this_property": ["r²SCAN+U single point with band energies, 6 runs (24 atoms, 144 k-points, spin-polarised): from 20 s (bands at 1 k-point) to 82 s (bands at 320 k-points) on 16 vCPUs (AMD EPYC), summing to 5.0 min.", "BoltzTraP2, band interpolation and Boltzmann transport (24 atoms, 16 bands, 430 irreducible k-points): 12 s on 4 vCPUs (AMD EPYC).", "Together these used 81 vCPU-minutes."]}}